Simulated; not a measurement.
{"formula": "La2MgGeO6", "space_group": "R-3", "property": "band gap under pressure", "method": {"name": "r²SCAN, from cells of slightly less and more volume with the shape and atoms relaxed, at 0 K", "program": "dft", "known_error": "In our tests of r²SCAN on nine mostly stiff crystals without moments, the gap's dE/d ln V was on average 1.0 eV from the measured one and its dE/dP 7 meV per GPa, though a soft crystal's error per GPa can be many times that."}, "notes": ["The remaining notes are on the crystal's structure and ground state.", "The gap in r²SCAN is typically 20 to 30% too narrow, by our tests."], "caution": "Some of these results are doubtful; see the notes after them.", "structure": {"cell": {"a": 5.521, "c": 13.334}, "sites": [["La", "6c", 0, 0, 0.2506], ["Mg", "3a", 0, 0, 0], ["Ge", "3b", 0, 0, 0.5], ["O", "18f", 0.0148, 0.4495, 0.2477]], "relaxed_in": "r²SCAN", "starting_structure": "a measured one from the Crystallography Open Database"}, "values": {"gap_slope_with_pressure_meV_per_GPa": 1.8, "gap_slope_with_log_volume_eV": -0.29, "least_direct_gap_slope_with_log_volume_eV": 0.13, "hydrostatic_bulk_modulus_GPa": 168}, "ground_state": {"method": "r²SCAN", "program": "dft", "energy_above_hull_meV_per_atom": 0, "band_gap_eV": 4.88, "magnetic_order": "none"}, "notes_on_the_results": {"notes": ["With 2% less and more volume (steps of 0.02 in ln V), and the shape and atoms relaxed, the pressure changes by +3.51 and −3.20 GPa, which is a bulk modulus of 168 GPa. Each 1% of volume changes a by 0.33% and c by 0.33%.", "The r²SCAN gap changes by +4 meV when squeezed and by −8 meV when stretched, so dE/d ln V is −0.29 eV and dE/dP is 1.8 meV per GPa. The two sides differ, so that slope is rough.", "The least direct gap changes by −5 meV when squeezed and by 0 meV when stretched, so its dE/d ln V is 0.13 eV and its dE/dP is −0.8 meV per GPa. The two sides differ, so that slope is rough.", "Its elastic constants didn't settle whether the structure is mechanically stable, and these results are for it with its symmetry kept.", "A slope of under 1 eV in the volume is within the method's error, so even its sign is unsure.", "The remaining notes are on the crystal's structure and ground state.", "The crystal's relaxation began in space group R3 with 10 atoms in the primitive cell, and ended within 0.03 Å of the higher symmetry of space group R-3."]}, "run_times": {"this_property": ["r²SCAN relaxation in a fixed cell, 5 runs (10 atoms, 7×7×7 k-mesh): from 5 s (1 step) to 26 s (6 steps) on 16 vCPUs (AMD EPYC), summing to 65 s.", "r²SCAN single point with band energies, 3 runs (10 atoms, bands at 47 k-points): from 10 s (80 k-points) to 11 s (98 k-points) on 4 vCPUs (AMD EPYC), summing to 31 s.", "Together these used 19 vCPU-minutes."]}}